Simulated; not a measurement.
{"formula": "Ag6SeCl12", "space_group": "R-3", "property": "relaxed structure and formation energy", "method": {"name": "r²SCAN+rVV10", "program": "dft", "known_error": "On compounds with a large volume per atom in our tests, it missed measured formation enthalpies by 0.06 eV per atom and volumes by 1.7% on average. Its competing phases and elements may have used any of our builds. Put on one zero, their energies agreed within 0.13 meV per atom in nine of ten, but about one magnetic run in fifty ended in another state."}, "notes": ["The hull is built from a list of measured and predicted phases of these elements, in the same method. Most of those were relaxed by a learned potential and then loosely by DFT, which in a few left the potential's cell as it was.", "In our tests the cohesive energies of 22 transition metals missed by 0.4 eV per atom on average, and a compound carries its elements' errors in proportion.", "The states at the Fermi level are averaged over about 0.1 eV.", "A label such as Cl1 counts that element's sites, in the structure's order.", "The formation energy is relative to fcc Ag, trigonal Se and Cl₂ molecules.", "Our list of phases has no other structure of this formula, so none was compared."], "caution": "Some of these results are doubtful; see the notes after them.", "structure": {"cell": {"a": 11.337, "c": 11.802}, "sites": [["Ag", "18f", 0.017, 0.2556, 0.6401], ["Se", "3a", 0, 0, 0], ["Cl", "18f", -0.0097, 0.8222, 0.1209], ["Cl", "18f", 0.0066, 0.195, 0.3815]], "relaxed_in": "r²SCAN+rVV10", "before_relaxation": {"source": "a calculated one from the Alexandria database", "space_group": "R-3", "cell": {"a": 11.434, "c": 13.039}, "sites": [["Ag", "18f", 0.0198, 0.2556, 0.6435], ["Se", "3a", 0, 0, 0], ["Cl", "18f", 0.0027, 0.8291, 0.1109], ["Cl", "18f", 0.0105, 0.1964, 0.3761]]}}, "values": {"formation_energy_eV_per_atom": -0.584, "energy_above_hull_meV_per_atom": 40, "cohesive_energy_eV_per_atom": 2.56, "band_gap_eV": 0.0, "states_at_fermi_level_per_eV_per_atom": 0.38, "unenhanced_sommerfeld_coefficient_mJ_per_K2_per_mol_of_atoms": 0.9, "density_g_per_cm3": 4.37, "volume_Å3_per_atom": 23.05, "magnetic_order": "none", "dimensions_of_bonding": 3, "is_polar": false, "nearest_neighbours_Å": {"Se–Cl": 2.43, "Ag–Cl": 2.5}, "neighbours": {"Ag": "6 Cl at 2.50 to 3.12 Å [1 more Cl at 3.59 Å]", "Se": "6 Cl at 2.43 Å [SeCl₆ octahedron]", "Cl1": "1 Se at 2.43 Å and 2 Ag at 2.64 and 2.94 Å", "Cl2": "4 Ag (3 at 2.50 to 2.62 and 1 at 3.12 Å)"}, "shortest_distances_of_other_pairs_Å": {"Ag–Ag": 3.66}, "lowest_mixture_of_other_formulas": [{"formula": "Ag3Cl4", "space_group": "P-1", "share_of_atoms": 0.737, "formation_energy_eV_per_atom": -0.66, "structure_is_by_analogy": true}, {"formula": "SeCl4", "space_group": "C2/c", "share_of_atoms": 0.263, "formation_energy_eV_per_atom": -0.523, "structure_is_from": "the Materials Project"}], "energy_above_that_mixture_meV_per_atom": 40}, "notes_on_the_results": {"notes": ["DFT reaches this structure both by itself and after a learned potential has taken the relaxation's first steps. No distortion of lower symmetry was looked for, except any that an order of spins or orbitals brings, so the crystal may be unstable against one.", "Through its 6 Cl, Ag shares edges with 5 Ag, and corners with 4 Ag (Ag–Cl–Ag 117 to 143°) and 2 Se. Through its 6 Cl, Se shares corners with 12 Ag.", "The crystal's strongest bonds, judged by their lengths, formed layers before its relaxation, and now form a three-dimensional network. A bond that joins them, Ag–Cl, has shortened from 3.32 to 2.94 Å.", "No lower state came from starting with parallel or opposed spins.", "Any gap is under 0.05 eV. Its Fermi level lies about 0.2 eV below a gap of about 1.7 eV, with 2 holes between them for every 19 atoms.", "In our runs, under 1% of the halogen-rich crystals that began from a measured structure were metals without moments. So the real crystal may distort, split its valences or take moments, and have a gap, though HSE06 seldom opened one in such a metal's own structure."]}, "run_times": {"relaxation_and_ground_state": ["The learned potential PET-MAD, first guess at the structure, which DFT may not use (19 atoms): 16 s on 4 vCPUs (Intel Xeon).", "r²SCAN+rVV10 single point, 17 runs (spin-polarised): from 9 s (19 atoms, 3×3×3 k-mesh) to 41 s (19 atoms, 54 k-points, light settings) on 16 vCPUs, summing to 5.7 min.", "r²SCAN+rVV10 single point (19 atoms, 54 k-points, light settings): 18 s on 4 vCPUs (Intel Xeon).", "r²SCAN+rVV10 relaxation, 4 runs (19 atoms): from 13 s (54 k-points, 2 steps) to 29 s (250 k-points, 2 steps) on 16 vCPUs (Intel Xeon), summing to 88 s.", "r²SCAN+rVV10 single point with band energies (19 atoms, 5×5×5 k-mesh, bands at 110 k-points): 31 s on 16 vCPUs (Intel Xeon).", "Together these used 2.1 vCPU-hours."]}}